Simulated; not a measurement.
{"formula": "MnPt5", "space_group": "Cmmm", "property": "magnetic moments under pressure", "method": {"name": "r²SCAN, from cells of slightly less and more volume with the shape and atoms relaxed, at 0 K", "program": "dft", "known_error": "In our tests of r²SCAN on three strongly magnetic metals, the net moment's fall with pressure was within 12% of the measured one in two of them, but three times too small in YFe₂, and in 29 crystals whose d ln m/d ln V was 1 or more, another meta-GGA found no magnetic order in half, and typically differed by a factor of two in the rest."}, "notes": ["The values leave out spin–orbit coupling.", "The remaining notes are on the crystal's structure and ground state.", "r²SCAN can give a metal moments that are too large, or that the real one lacks, and can choose the wrong order."], "structure": {"cell": {"a": 3.907, "b": 11.85, "c": 3.913}, "sites": [["Mn", "2a", 0, 0, 0], ["Pt", "2c", 0.5, 0, 0.5], ["Pt", "4i", 0, 0.3394, 0], ["Pt", "4j", 0, 0.1672, 0.5]], "relaxed_in": "r²SCAN", "starting_structure": "a calculated one from the Alexandria database"}, "values": {"log_moment_slope_with_log_volume": 0.55, "hydrostatic_bulk_modulus_GPa": 239}, "ground_state": {"method": "r²SCAN", "program": "dft", "energy_above_hull_meV_per_atom": 0, "magnetic_order": "ferromagnetic"}, "notes_on_the_results": {"notes": ["With 2% less and more volume (steps of 0.02 in ln V), and the shape and atoms relaxed, in the same magnetic order, the pressure changes by +5.04 and −4.53 GPa, which is a bulk modulus of 239 GPa. Each 1% of volume changes a by 0.30%, b by 0.39% and c by 0.31%.", "The integral of the spin density's size, which is 0.93 μB per atom, changes by −1.12% when squeezed and by +1.07% when stretched, so d ln m/d ln V is 0.55. The net moment changes by −0.057 and +0.054 μB per formula unit."]}, "run_times": {"this_property": ["r²SCAN relaxation in a fixed cell, 6 runs (6 atoms, 972 k-points, spin-polarised): from 14 s (1 step) to 21 s (3 steps) on 16 vCPUs (AMD EPYC), summing to 1.8 min."]}}